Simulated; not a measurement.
{"formula": "TiMnRhIr", "space_group": "F-43m", "property": "optical response and colour of a metal", "method": {"name": "r²SCAN", "program": "dft", "known_error": "In our tests on 21 metals, its reflectance near 633 nm missed the measured one by 4 percentage points in the median, but by 19 to 28 in copper, TiN and AuAl₂, and in an earlier test by 38 in VN."}, "notes": ["The spectrum is that of independent particles, without local fields or spin–orbit coupling. The free electrons' damping isn't calculated, but taken as 0.1 eV. The transitions between bands are smeared by 0.1 eV, and their lifetimes, which would smooth peaks and dips, are left out.", "A reflectance is a flat surface's at normal incidence, and the colour is that of its mirror reflection in daylight. They and ε are means over polarisations. The film is free-standing and has that mean ε, and the sunlight is AM1.5G. The sphere is far smaller than the wavelength, and a value for a range is a mean over photon energy. The dip is the lowest clear local minimum from 390 to 750 nm, and its place is only rough.", "These are the figures of the magnetic order that is given, and can change much with that order. The plasma energy and colour can be far off if the moments are false.", "The lowest plasmon is taken as the first energy at which ε₁ rises through zero with an ε₂ under 2, or under 5 if that zero is sharp. The strongest peak of energy loss can lie far higher. Over 8 eV ε₁ often grazes zero, so the plasmon can be many eV wide, and another zero could have counted. Its energy hasn't been tested against measurement.", "The remaining notes are on the crystal's structure and ground state.", "r²SCAN can give a metal moments that are too large, or that the real one lacks, and can choose the wrong order."], "values": {"unscreened_plasma_energy_of_free_electrons_eV": 2.82, "lowest_plasmon_eV": 10.47, "interband_onset_eV": null, "reflectance_percent": {"450 nm": 56, "550 nm": 55, "633 nm": 51, "650 nm": 52}, "permittivity_at_633_nm": {"ε1": 8.1, "ε2": 22}, "dip_in_reflectance": {"wavelength_nm": 610, "reflectance_percent": 50}, "interband_ε2": {"0.5 eV": 48, "0.75 eV": 45, "1 eV": 43, "1.25 eV": 32, "1.5 eV": 33, "2 eV": 22, "3 eV": 26, "5 eV": 12}, "colour_CIELAB": {"L*": 79, "a*": -4, "b*": -2, "C*": 5}, "sunlight_absorbed_by_an_opaque_piece_percent": 42, "daylight_through_a_10_nm_film_percent": 16, "absorption_of_a_small_sphere_in_water_um2_per_um3": {"400 to 700 nm": 8.7, "700 to 1350 nm": 3.6}, "mean_interband_ε2_from_800_to_2500_nm": 39}, "structure": {"cell": {"a": 6.132}, "sites": [["Ti", "4a", 0, 0, 0], ["Mn", "4b", 0.5, 0.5, 0.5], ["Rh", "4c", 0.25, 0.25, 0.25], ["Ir", "4d", 0.75, 0.75, 0.75]], "relaxed_in": "r²SCAN", "starting_structure": "a calculated one from the Alexandria database"}, "ground_state": {"method": "r²SCAN", "program": "dft", "energy_above_hull_meV_per_atom": 0, "magnetic_order": "ferromagnetic"}, "notes_on_the_results": {"notes": ["The mean ε₁ first rises through zero at 0.46 eV, but with an ε₂ of 59 that is too damped to count as a plasmon. The lowest zero that is sharp, or has little loss, is the plasmon at 10.47 eV.", "Up to 8 eV, the mean ε₂ of the transitions between bands has a local peak of 33 at 2.4 eV. It is already over 1 at 0.3 eV, the lowest energy that is looked at, so no onset is given. A clear window, in which it stays under 1 just above the plasmon, is looked for only where the plasmon lies under 5 eV.", "Between 0.5 and 5 eV, a small sphere of it in water absorbs with its most prominent peak at 1.92 eV, where its cross-section for each volume is 7.5 μm² per μm³ and ε is 6.8 + 23i. By 5 eV that cross-section has risen further, to 44. The sphere's plasmon needs ε₁ near −3.5 and a small ε₂."]}, "run_times": {"this_property": ["r²SCAN single point with independent-particle optics (4 atoms, 15×15×15 k-mesh, 73 bands, k·p interpolation between the k-points, spin-polarised): 98 s on 4 vCPUs (AMD EPYC)."]}}